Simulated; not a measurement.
{"material": "amorphous Hf₆₀Ta₂₉Al₁₁ oxide", "nominal_atomic_percent": {"Al": 3.56, "Hf": 19.42, "O": 67.64, "Ta": 9.39}, "how_its_cells_were_made": "The learned potential PET-MAD-S 1.6 cooled 6 melts of about 100 atoms (starting temperature 4300 to 4500 K) at 96 to 99 K/ps, with its pressure corrected to DFT's, to 45% of their starting temperature, and then to 300 K in a few ps. VASP, in r²SCAN+rVV10 without spin, then relaxed each glass's atoms and volume at 0 K. Springs kept the hot anions from pairing. So fast a quench leaves more disorder than a real glass has, and the composition may really crystallise or unmix.", "cell": "Number 4 of 6. One cell's values scatter about the glass's.", "atoms_in_the_cell": {"Al": 4, "Hf": 19, "O": 69, "Ta": 10}, "structure": {"method": "A learned potential's quench, last relaxed in r²SCAN+rVV10 by our DFT code.", "cubic_cell_side_angstrom": 10.79, "positions_angstrom": {"Al": [[4.24, 10.15, 7.49], [5.76, 4.74, 1.43], [4.26, 2.52, 3.01], [9.1, 4.9, 2.0]], "Hf": [[5.68, 1.76, 8.66], [1.56, 1.3, 8.09], [5.04, 7.73, 10.06], [0.37, 3.54, 10.29], [1.62, 0.79, 3.68], [9.91, 5.86, 8.25], [3.23, 2.12, 0.39], [10.02, 9.07, 3.72], [4.75, 5.28, 4.47], [10.51, 7.07, 0.54], [2.17, 9.08, 1.33], [2.11, 7.98, 8.6], [9.24, 2.19, 7.94], [5.15, 10.41, 0.85], [7.11, 3.07, 5.47], [10.64, 9.52, 6.81], [6.99, 7.67, 2.33], [8.0, 3.01, 10.68], [7.88, 8.7, 9.63]], "O": [[9.87, 1.63, 10.26], [2.59, 7.29, 6.69], [8.78, 6.6, 1.56], [0.69, 10.32, 4.94], [5.41, 5.37, 7.7], [6.13, 9.69, 10.06], [9.28, 9.62, 0.13], [7.87, 1.4, 6.55], [0.2, 7.64, 7.74], [3.45, 6.48, 9.25], [6.17, 3.63, 9.66], [0.35, 3.01, 8.31], [7.63, 1.65, 9.1], [0.13, 5.51, 1.84], [4.02, 9.67, 5.86], [9.24, 4.52, 3.75], [5.35, 1.02, 2.48], [0.42, 5.57, 9.87], [3.9, 8.98, 8.75], [9.12, 9.82, 5.48], [7.67, 2.29, 3.76], [1.24, 8.39, 10.4], [2.69, 1.95, 2.3], [5.12, 5.71, 0.09], [2.86, 6.75, 4.14], [3.42, 4.45, 5.88], [6.82, 7.6, 0.34], [2.04, 4.0, 0.72], [6.85, 8.45, 6.15], [0.31, 2.3, 4.13], [1.11, 5.0, 4.13], [3.62, 3.25, 9.12], [9.21, 7.15, 9.69], [8.38, 6.26, 7.07], [7.94, 1.34, 1.15], [6.69, 10.72, 4.7], [3.1, 10.79, 0.71], [7.44, 4.3, 1.36], [0.25, 8.39, 2.08], [9.11, 3.47, 6.26], [3.68, 1.07, 7.67], [8.4, 8.07, 3.63], [0.23, 7.79, 5.08], [6.82, 9.75, 1.93], [4.95, 6.98, 5.55], [2.71, 9.54, 3.3], [5.83, 5.9, 2.78], [3.42, 1.52, 4.52], [5.31, 8.45, 3.41], [9.06, 4.03, 9.16], [6.65, 5.08, 5.45], [0.64, 0.21, 1.84], [1.66, 9.93, 7.8], [2.38, 6.86, 1.49], [4.18, 8.59, 0.87], [9.1, 10.74, 2.85], [3.46, 4.37, 3.12], [5.54, 2.72, 6.86], [4.8, 3.28, 1.39], [5.24, 3.18, 4.42], [0.28, 5.18, 6.47], [1.88, 2.35, 6.42], [10.49, 0.68, 7.49], [1.63, 1.79, 10.06], [5.94, 10.69, 7.62], [9.73, 3.57, 0.95], [6.48, 7.54, 8.54], [4.95, 1.25, 10.42], [8.67, 9.58, 7.94]], "Ta": [[3.89, 8.45, 4.49], [6.57, 6.67, 6.76], [1.42, 6.46, 5.54], [3.71, 2.61, 6.04], [4.61, 4.81, 9.24], [10.48, 3.86, 4.91], [7.46, 10.21, 6.4], [9.7, 0.41, 0.96], [7.18, 0.61, 3.03], [1.99, 5.26, 2.23]]}}, "density": {"method": "The volume that VASP's r²SCAN+rVV10 gave after the learned potential's quench.", "known_error": "It was 4% from the measured density (root mean square) in 45 oxide glasses and dense films.", "g_per_cm3": 8.48}, "thermal_conductivity": {"method": "Calculated by the harmonic theory of Allen and Feldman, in r²SCAN+rVV10 without spin, by our plane-wave PAW DFT code. That relaxed the cell's atoms again at its volume, to 0.003 eV/Å, and found its force constants by perturbation theory, at 500 eV and Γ. They were interpolated to 4×4×4 wavevectors, with the long-ranged forces of the Born charges. A mode's diffusivity sums its couplings to the others by the heat flux, and we gave that sum's delta function a Gaussian's standard deviation of 1.1 meV, which is four spacings of the lower half of the modes. The modes have Bose–Einstein statistics, and the structure is frozen at every temperature. Anharmonicity, the long free paths of sound waves, any electrons' heat and a film's interfaces are left out.", "known_error": "It usually reads low, and it failed its check on films. For about 55 bulk oxide glasses at room temperature, it gave a median 0.8 of the measured value, and 0.65 to 1.1 for eight in ten. About a quarter of those were measured as diffusivities, which we multiplied by our own heat capacities. For 19 oxide and nitride films the median was 0.8 too, but that range was 0.5 to 1.6, and it predicted the changes between one laboratory's films no better than assuming none. In–Zn and In–Ga–Zn oxides read 0.45 to 0.75, and no oxide of Hf or Zr could be checked. Other temperatures are nearly unchecked, and the cold values can be much lower still, as Si₃N₄'s was at 100 K.", "at_300_k_w_per_m_k": 0.837, "along_x_y_and_z_at_300_k_w_per_m_k": [0.865, 0.84, 0.808], "by_temperature_w_per_m_k": {"100 K": 0.4, "150 K": 0.555, "200 K": 0.677, "250 K": 0.769, "300 K": 0.837, "400 K": 0.926, "500 K": 0.976, "600 K": 1.01}}, "dielectric_response": {"method": "Perturbation theory in r²SCAN+rVV10 by our DFT code, on a shifted 2×2×2 mesh, with the ions' part from the harmonic modes at Γ. One soft mode can dominate that part in a cell.", "known_error": "These weren't themselves checked against measurements. In 356 oxide cells both constants were a median 2% above those of a method in VASP, whose static constant erred by about 25% against measured oxides. That one was 1.6 to 1.8 times too high for five of nine films with much La or Zr, and only 0.4 to 0.6 of the four highest measured constants, those of Nb₂O₅, SrTa₂O₆, LaLuO₃ and a bismuth borate.", "electronic_dielectric_constant": 4.29, "static_dielectric_constant": 19.3, "mean_born_charges_e": {"Al": 3.19, "Hf": 5.17, "O": -2.44, "Ta": 5.75}}, "run_times": ["r²SCAN+rVV10 relaxation, perturbation theory with a field and Allen–Feldman sums in our DFT code (102 atoms): 730 s on 16 vCPUs (AMD EPYC)."]}